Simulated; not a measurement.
{"formula": "Sc4MgIr2Ga", "space_group": "R-3m", "property": "Bader charges", "method": {"name": "r²SCAN, with Bader's analysis of the density", "program": "our DFT code", "known_error": "In our tests on over 100 crystals, our DFT code's and VASP's mean charges of an element differed by 0.01 e in the median, and by about 0.3 e at most, in perchlorates, where our DFT code's match a calculation with all the electrons."}, "notes": ["Sites are numbered by element in the order of the structure's list, and are given only where an element's atoms differ by 0.05 e or more.", "A Bader charge is not an oxidation state: in a salt it's usually smaller, and in an alloy it also counts how the atoms share the space.", "Our own script averages the atoms' charges, and gives any maximum of the density on a bond between two like atoms of a non-metal or metalloid to those atoms.", "Electrons between the atoms, as in an electride, count as an atom's unless the density has a maximum there.", "The values leave out spin–orbit coupling."], "structure": {"cell": {"a": 4.661, "c": 22.98}, "sites": [["Sc", "6c", 0, 0, 0.1269], ["Sc", "6c", 0, 0, 0.3772], ["Mg", "3a", 0, 0, 0], ["Ir", "6c", 0, 0, 0.2526], ["Ga", "3b", 0, 0, 0.5]], "relaxed_in": "r²SCAN", "starting_structure": "a calculated one from the Alexandria database"}, "values": {"mean_charges_e": {"Sc": 1.51, "Mg": 1.39, "Ir": -3.21, "Ga": -1.0}, "charges_of_unlike_sites_e": {"Sc1": 1.54, "Sc2": 1.48}, "mean_basin_volumes_Å3": {"Sc": 11.1, "Mg": 6.8, "Ir": 35.7, "Ga": 21.5}}, "ground_state": {"method": "r²SCAN", "program": "our DFT code", "energy_above_hull_meV_per_atom": 49, "magnetic_order": "none"}, "run_times": {"this_property": ["Our DFT code, r²SCAN single point with Bader charges (8 atoms, 784 k-points): 19 s on 4 vCPUs (AMD EPYC)."]}}